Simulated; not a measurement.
{"formula": "Cu2MnTeO6", "space_group": "R3", "property": "phonon spectrum", "method": {"name": "harmonic phonons by finite displacements in r²SCAN+U", "program": "Our DFT code for the forces and phonopy 4.13 for the interpolation, with our own scripts for the force constants and sums", "known_error": "In our tests of r²SCAN, 11 of 136 crystals with a measured structure had an imaginary mode, and in 7 crystals whose lowest mode was at 20i to 73i cm⁻¹, VASP's lay within 9 cm⁻¹ of it."}, "notes": ["The force constants are from frozen waves at 4 distinct wavevectors, on a superlattice that is at least 10 Å across.", "The electrons are smeared by 0.15 eV, which weakens any anomaly that comes from the Fermi surface.", "The zone's boundary is listed only where a wave doubles the cell.", "The forces are those of its calculated ferrimagnetic order at 0 K.", "r²SCAN can invent an imaginary mode in a magnetic metal: in our test it gave a stable ferromagnet (hcp Co) a large one, in two programs.", "The k-points can move a metal's low modes far: in our tests a denser mesh raised one by half in one metal, and made a large imaginary one real in another.", "The dispersion's lines are in the reciprocal axes of the conventional cell, and run from Γ up to the wave that doubles the primitive cell. A point with * is interpolated, which is least sure for the lowest branches, and can make a real mode imaginary.", "A negative frequency is an imaginary one.", "Wavevectors q are in the reciprocal axes of the conventional cell.", "The values leave out spin–orbit coupling.", "The remaining notes are on the crystal's structure and ground state.", "r²SCAN binds monovalent Cu in oxides too weakly against divalent Cu and the metal, by about 0.1 eV for each Cu atom in our test against measurement. So it makes Cu₂O unstable against CuO and Cu, though the real one is stable.", "r²SCAN+U can choose the wrong magnetic order, or give one to a crystal that really has none."], "caution": "Some of these results are doubtful; see the notes after them.", "values": {"has_imaginary_modes": true, "most_imaginary_frequency_cm-1": -194, "most_imaginary_at": "q = (0, 1/2, 1)", "highest_frequency_cm-1": 643, "optical_frequencies_at_gamma_cm-1": [-147, -147, 130, 168, 168, 186, 191, 191, 191, 234, 234, 282, 282, 332, 361, 377, 377, 405, 446, 446, 455, 537, 537, 587, 615, 615, 637], "frequencies_at_zone_boundary_cm-1": {"q = (0, 1/2, 1)": [-194, -61, 101, 111, 127, 132, 148, 157, 180, 196, 203, 224, 235, 253, 282, 303, 321, 328, 367, 392, 417, 437, 447, 466, 546, 582, 589, 594, 617, 637], "q = (0, 0, 3/2)": [-65, -65, 103, 103, 135, 147, 157, 157, 174, 207, 207, 210, 251, 251, 282, 282, 325, 350, 378, 378, 425, 430, 430, 457, 565, 565, 593, 593, 605, 638], "q = (1/2, 0, 1/2)": [47, 59, 79, 116, 125, 139, 147, 176, 178, 202, 207, 233, 236, 247, 290, 302, 316, 336, 362, 399, 407, 438, 445, 468, 545, 562, 580, 602, 621, 643]}, "dispersion_cm-1": {"(ζ, 0, 0)": {"ζ = 0": [-147, -147, 0, 0, 0, 130, 168, 168, 186, 191, 191, 191, 234, 234, 282, 282, 332, 361, 377, 377, 405, 446, 446, 455, 537, 537, 587, 615, 615, 637], "ζ = 3/4*": [-85, 26, 87, 117, 125, 139, 151, 164, 182, 193, 200, 214, 249, 253, 273, 293, 315, 336, 370, 393, 412, 431, 449, 458, 550, 564, 589, 603, 613, 639], "ζ = 3/2": [-194, -61, 101, 111, 127, 132, 148, 157, 180, 196, 203, 224, 235, 253, 282, 303, 321, 328, 367, 392, 417, 437, 447, 466, 546, 582, 589, 594, 617, 637]}, "(ζ, ζ, 0)": {"ζ = 0": [-147, -147, 0, 0, 0, 130, 168, 168, 186, 191, 191, 191, 234, 234, 282, 282, 332, 361, 377, 377, 405, 446, 446, 455, 537, 537, 587, 615, 615, 637], "ζ = 1/3*": [-116, -29, 96, 115, 129, 135, 147, 164, 172, 180, 224, 227, 243, 257, 284, 307, 318, 326, 352, 395, 411, 437, 455, 466, 550, 569, 581, 603, 618, 640], "ζ = 1/2": [-194, -61, 101, 111, 127, 132, 148, 157, 180, 196, 203, 224, 235, 253, 282, 303, 321, 328, 367, 392, 417, 437, 447, 466, 546, 582, 589, 594, 617, 637]}, "(0, 0, ζ)": {"ζ = 0": [-147, -147, 0, 0, 0, 130, 168, 168, 186, 191, 191, 191, 234, 234, 282, 282, 332, 361, 377, 377, 405, 446, 446, 455, 537, 537, 587, 615, 615, 637], "ζ = 1/8*": [-149, -141, -13, 17, 18, 130, 166, 170, 186, 189, 192, 194, 233, 236, 282, 282, 332, 361, 377, 377, 405, 446, 446, 455, 537, 538, 588, 614, 615, 638], "ζ = 3/4*": [-106, -73, 50, 68, 100, 132, 151, 160, 178, 194, 200, 207, 237, 243, 283, 283, 327, 355, 377, 378, 416, 437, 440, 456, 544, 549, 595, 605, 610, 639], "ζ = 3/2": [-65, -65, 103, 103, 135, 147, 157, 157, 174, 207, 207, 210, 251, 251, 282, 282, 325, 350, 378, 378, 425, 430, 430, 457, 565, 565, 593, 593, 605, 638]}}, "density_of_states": {"bin_width_cm-1": 40, "percent_of_modes": [1, 2, 6, 10, 10, 6, 8, 7, 5, 5, 6, 7, 0, 4, 6, 8, 1], "percent_imaginary": 5.2}, "mean_frequency_cm-1": null, "zero_point_energy_meV_per_atom": null, "vibrational_entropy_J_per_K_mol_atoms": null, "isochoric_heat_capacity_J_per_K_mol_atoms": null}, "structure": {"cell": {"a": 5.177, "c": 14.153}, "sites": [["Cu", "3a", 0, 0, 0], ["Cu", "3a", 0, 0, 0.4853], ["Mn", "3a", 0, 0, 0.2038], ["Te", "3a", 0, 0, 0.6884], ["O", "9b", 0.0146, 0.7141, 0.6005], ["O", "9b", 0.0278, 0.3343, 0.7577]], "relaxed_in": "r²SCAN+U (U = 1.7 eV on Mn)", "starting_structure": "a calculated one from the Alexandria database"}, "ground_state": {"method": "r²SCAN+U", "program": "our DFT code", "energy_above_hull_meV_per_atom": 69, "magnetic_order": "ferrimagnetic"}, "notes_on_the_results": {"notes": ["The imaginary modes weren't calculated again with more k-points, although too few can make one where the bands are steep.", "There are imaginary modes at 3 of the 4 wavevectors that were calculated. The lowest calculated mode is 194i cm⁻¹ at q = (0, 1/2, 1). It has 89% of its kinetic energy on O. O moves furthest. So the crystal, as calculated, would distort at 0 K, unless zero-point motion prevents it. Heat can make such a structure stable, which harmonic phonons can't show.", "The sums over the modes don't count as values, since they need every mode to be real. With every imaginary mode, which is 5.2% of all, taken as a real one of the same size, the sums over the zone give a mean frequency of 317 cm⁻¹, a zero-point energy of 58.9 meV per atom, and at 298 K an entropy of 22.2 and a heat capacity of 20.0 J/(K·mol of atoms). The lowest gap in the spectrum runs from 261 to 271 cm⁻¹.", "It's calculated as a metal, without LO–TO splitting, so if the real crystal has a gap, the top of each band of modes may be too low.", "The remaining notes are on the crystal's structure and ground state.", "The Cu ions lie on a symmetry axis and, by a rough count from the net moment, may have their d level partly filled, and no run started from a Jahn–Teller distortion that alternates from ion to ion. So r²SCAN+U could have missed a gap that needs such a distortion, or an order of the orbitals or charges.", "The crystal comes out as a metal with its U, which suits insulators: a U favours moments, and an order of charges or orbitals that would open a gap can be missed."]}, "run_times": {"this_property": ["Our DFT code, r²SCAN+U single point, 93 runs (spin-polarised): from 25 s (10 atoms, 648 k-points) to 1.8 min (20 atoms, 324 k-points) on 16 vCPUs (AMD EPYC), summing to 94 min.", "phonopy, phonon spectrum and thermal properties from given force constants (10 atoms): 2 s on 4 vCPUs (Intel Xeon).", "phonopy, phonon density of states from given force constants (10 atoms): 2 s on 4 vCPUs (Intel Xeon).", "phonopy, phonon dispersion from given force constants (10 atoms): 1 s on 4 vCPUs (Intel Xeon).", "Together these used 25 vCPU-hours."]}}